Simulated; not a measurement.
{"formula": "La3Al2Si2", "space_group": "Immm", "property": "relaxed structure and formation energy", "method": {"name": "r²SCAN", "program": "dft", "known_error": "On alloys and other crystals with few anions or none in our tests, it missed measured formation enthalpies by 0.05 eV per atom and volumes by 1.5% on average. Its competing phases and elements may have used one too. Put on one zero, their energies agreed within 0.13 meV per atom in nine of ten, but about one magnetic run in fifty ended in another state."}, "notes": ["A learned potential took the relaxation's first steps, and DFT finished it. No distortion of lower symmetry was looked for, except any that an order of spins or orbitals brings, so the crystal may be unstable against one.", "The hull is built from a list of measured and predicted phases of these elements, in the same method. Most of those were relaxed by a learned potential and then loosely by DFT, which in a few left the potential's cell as it was.", "The states at the Fermi level are averaged over about 0.1 eV.", "A label such as La1 counts that element's sites, in the structure's order.", "The formation energy is relative to double hcp La, fcc Al and diamond Si.", "r²SCAN can give a metal moments that are too large, or that the real one lacks, and can choose the wrong order."], "caution": "Some of these results are doubtful; see the notes after them.", "structure": {"cell": {"a": 4.149, "b": 4.534, "c": 19.208}, "sites": [["La", "2a", 0, 0, 0], ["La", "4j", 0.5, 0, 0.1878], ["Al", "4i", 0, 0, 0.4334], ["Si", "4j", 0.5, 0, 0.3606]], "relaxed_in": "r²SCAN", "before_relaxation": {"source": "a guess, made by putting other elements into another crystal's structure, and relaxing or resizing it with learned potentials", "space_group": "Immm", "cell": {"a": 4.163, "b": 4.527, "c": 19.048}, "sites": [["La", "2a", 0, 0, 0], ["La", "4j", 0.5, 0, 0.1866], ["Al", "4i", 0, 0, 0.4328], ["Si", "4j", 0.5, 0, 0.3587]]}}, "values": {"formation_energy_eV_per_atom": -0.719, "energy_above_hull_meV_per_atom": 0, "cohesive_energy_eV_per_atom": 4.76, "band_gap_eV": 0.0, "states_at_fermi_level_per_eV_per_atom": 0.42, "unenhanced_sommerfeld_coefficient_mJ_per_K2_per_mol_of_atoms": 0.98, "density_g_per_cm3": 4.84, "volume_Å3_per_atom": 25.81, "magnetic_order": "antiferromagnetic", "kind_of_order_is_decided_in_this_method": true, "net_moment_μB_per_formula_unit": 0.0, "dimensions_of_bonding": 3, "is_polar": false, "nearest_neighbours_Å": {"Al–Si": 2.5, "La–Si": 3.21, "La–Al": 3.25}, "neighbours": {"La1": "8 Al at 3.33 Å and 4 Si at 3.51 Å", "La2": "5 Si (4 at 3.21 and 1 at 3.32 Å), 2 Al at 3.25 Å and 4 La at 3.89 Å", "Al": "2 Si at 2.50 Å, 1 Al at 2.56 Å and 6 La (2 at 3.25 and 4 at 3.33 Å)", "Si": "2 Al at 2.50 Å (112° apart) and 7 La (4 at 3.21, 1 at 3.32 and 2 at 3.51 Å)"}, "lowest_mixture_of_other_formulas": [{"formula": "La2Al2Si", "space_group": "Cmcm", "share_of_atoms": 0.536, "formation_energy_eV_per_atom": -0.662, "structure_is_by_analogy": true}, {"formula": "La4Si3", "space_group": "I-43d", "share_of_atoms": 0.25, "formation_energy_eV_per_atom": -0.762, "structure_is_by_analogy": true}, {"formula": "LaAlSi", "space_group": "I4_1md", "share_of_atoms": 0.214, "formation_energy_eV_per_atom": -0.745, "structure_is_from": "the Materials Project"}], "energy_above_that_mixture_meV_per_atom": -14}, "notes_on_the_results": {"notes": ["Learned potentials relaxed some other structures of this formula and put them higher, and DFT didn't calculate them, so one may still be lower. The nearest is in space group C2/m, and is estimated to lie about 55 meV per atom higher.", "The relaxed crystal is itself among the listed phases, one built by analogy with a form of Ba₃Al₂Si₂."]}, "run_times": {"relaxation_and_ground_state": ["The learned potential PET-MAD, first guess at the structure, which DFT may not use (7 atoms): 8 s on 4 vCPUs (AMD EPYC).", "r²SCAN single point, 7 runs (7 atoms): from 9 s (240 k-points, light settings) to 67 s (240 k-points, spin-polarised, light settings) on 4 vCPUs (AMD EPYC), summing to 3.0 min.", "r²SCAN single point, 12 runs (spin-polarised): from 9 s (14 atoms, 128 k-points, light settings) to 21 s (14 atoms, 200 k-points, light settings) on 16 vCPUs (AMD EPYC), summing to 2.9 min.", "r²SCAN relaxation, 2 runs (spin-polarised): 15 s (7 atoms, 200 k-points, 5 steps) and 27 s (14 atoms, 256 k-points, 4 steps) on 16 vCPUs (AMD EPYC).", "r²SCAN single point with band energies (14 atoms, 256 k-points, bands at 156 k-points, spin-polarised): 52 s on 16 vCPUs (AMD EPYC).", "Together these used 84 vCPU-minutes."]}}